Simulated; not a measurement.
{"formula": "CsSCN", "space_group": "Pnma", "property": "the elastic constants, and the bulk, shear and Young's moduli", "method": {"name": "small strains, starting from the crystal as relaxed in PBE+D3", "program": "our DFT code", "run_in": "PBE+D3", "as_run": ["Our DFT code strained the relaxed crystal, in PBE+D3."], "in_general": "The cell is strained slightly along each independent direction, its atoms are relaxed, and the elastic constants are read from the stresses, in the ground state's own method and magnetic order. The moduli are Hill's means for a dense polycrystal at 0 K. They say how a perfect crystal gives at first, and nothing of when it yields or breaks. Our DFT code, VASP or ABINIT gives the forces and stresses, and our own scripts fit the constants to them. Outside our DFT code they also relax the atoms, and they correct VASP's stress for its cutoff."}, "notes": ["Our DFT code strained the relaxed crystal, in PBE+D3."], "caution": "Some of these results are doubtful; see the notes after them.", "values": {"bulk_modulus_in_GPa": 13, "shear_modulus_in_GPa": 4, "Young's_modulus_in_GPa": 11}, "structure": {"cell": {"a": 8.045, "b": 6.327, "c": 8.348}, "sites": [["Cs", "4c", 0.1756, 0.25, 0.1061], ["C", "4c", 0.1719, 0.25, 0.559], ["N", "4c", 0.2864, 0.25, 0.469], ["S", "4c", 0.0173, 0.25, 0.6866]], "relaxed_in": "PBE+D3", "starting_structure": "a calculated one from the Materials Project"}, "notes_on_the_results": {"notes": ["Elastic constants in GPa (atoms relaxed under strains of about 1%, x along a and y in the plane of a and b): C₁₁ = 18.8, C₁₂ = 6.4, C₁₃ = 14.4, C₂₂ = 20.5, C₂₃ = 4.8, C₃₃ = 26.3, C₄₄ = 1.4, C₅₅ = 8.2, C₆₆ = 2.8.", "A polycrystal, by Hill's mean: bulk modulus 12.7 GPa, shear modulus 4.1 GPa, Young's modulus 11.2 GPa, Poisson's ratio 0.35. The crystal is so anisotropic that the mean is only a rough guide, since Reuss's and Voigt's bounds put the shear modulus between 3.1 and 5.1 GPa."]}, "run_times": {"this_calculation": ["Our DFT code, PBE+D3 relaxation in a fixed cell for the elastic constants, 6 runs (16 atoms, 48 k-points): from 8 s to 13 s (both of those: 4 steps) on 16 vCPUs, summing to 60 s.", "Our DFT code, PBE+D3 relaxation in a fixed cell for the elastic constants (16 atoms, 48 k-points, 2 steps): 13 s on 4 vCPUs (Intel Xeon).", "Together these used 17 vCPU-minutes."]}}